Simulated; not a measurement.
{"formula": "Ca2YRuO6", "space_group": "P2_1/c", "property": "band gap and magnetic moments under pressure", "method": {"name": "r²SCAN, from cells of slightly less and more volume with the shape and atoms relaxed, at 0 K", "program": "dft", "known_error": "In our tests of r²SCAN on nine mostly stiff crystals without moments, the gap's dE/d ln V was on average 1.0 eV from the measured one and its dE/dP 7 meV per GPa, though a soft crystal's error per GPa can be many times that, and those tests say nothing of a magnet's slopes."}, "notes": ["The remaining notes are on the crystal's structure and ground state.", "r²SCAN can choose the wrong magnetic order, or give one to a crystal that really has none."], "caution": "Some of these results are doubtful; see the notes after them.", "values": {"gap_slope_with_pressure_meV_per_GPa": -5.6, "gap_slope_with_log_volume_eV": 0.85, "least_direct_gap_slope_with_log_volume_eV": 0.82, "log_moment_slope_with_log_volume": 0.09, "hydrostatic_bulk_modulus_GPa": 153}, "structure": {"cell": {"a": 5.54, "b": 5.765, "c": 9.664, "beta": 124.46}, "sites": [["Ca", "4e", 0.2653, 0.0569, 0.7486], ["Y", "2a", 0, 0, 0], ["Ru", "2d", 0.5, 0, 0.5], ["O", "4e", 0.159, 0.0442, 0.2686], ["O", "4e", 0.269, 0.6851, 0.0539], ["O", "4e", 0.3838, 0.2178, 0.0624]], "relaxed_in": "r²SCAN", "starting_structure": "a calculated one from the Alexandria database"}, "ground_state": {"method": "r²SCAN", "program": "dft", "energy_above_hull_meV_per_atom": 8, "band_gap_eV": 1.17, "magnetic_order": "antiferromagnetic"}, "notes_on_the_results": {"notes": ["With 2% less and more volume (steps of 0.02 in ln V), and the shape and atoms relaxed, in the same magnetic order, the pressure changes by +3.18 and −2.93 GPa, which is a bulk modulus of 153 GPa. Each 1% of volume changes a by 0.36%, b by 0.27% and c by 0.35%, and the angles too.", "The r²SCAN gap changes by −18 meV when squeezed and by +16 meV when stretched, so dE/d ln V is 0.85 eV and dE/dP is −5.6 meV per GPa.", "The least direct gap changes by −17 meV when squeezed and by +16 meV when stretched, so its dE/d ln V is 0.82 eV and its dE/dP is −5.4 meV per GPa.", "The integral of the spin density's size, which is 0.30 μB per atom, changes by −0.17% when squeezed and by +0.17% when stretched, so d ln m/d ln V is 0.09.", "A slope of under 1 eV in the volume is within the method's error, so even its sign is unsure.", "The remaining notes are on the crystal's structure and ground state.", "Without a U, the gap in r²SCAN of a compound with moments on an open d shell can be several times too narrow.", "The ground state leaves out spin–orbit coupling, which is strong on Ru, and can change or remove the moments, and with them the order and any gap."]}, "run_times": {"this_property": ["r²SCAN relaxation in a fixed cell, 9 runs (40 atoms, 96 k-points, spin-polarised): from 79 s (1 step) to 3.0 min (4 steps) on 16 vCPUs (AMD EPYC), summing to 21 min.", "r²SCAN single point with band energies, 3 runs (40 atoms, 96 k-points, bands at 56 k-points, spin-polarised): 80 s to 1.7 min each on 16 vCPUs (AMD EPYC), summing to 4.3 min.", "Together these used 6.8 vCPU-hours."]}}